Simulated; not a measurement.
{"formula": "Sn3PS4F3", "space_group": "R3", "property": "refractive index and optical absorption", "method": {"name": "r²SCAN by independent particles, moved to HSE06's gap, without excitons, local fields, phonons or spin–orbit coupling", "program": "dft", "known_error": "In our tests on 54 crystals with direct gaps over 1.2 eV, it missed the refractive index measured below the gap by 3% on average, while Abbe numbers were about a quarter too high, and absorption near the edge was often only half the measured."}, "notes": ["Local fields, which are strong in a molecule or a molecular ion, would lower the index most along its bonds, and can halve the birefringence.", "The onsets share the error of HSE06's gap. In our tests on 150 semiconductors to which it gave 1 to 4 eV, HSE06 missed the measured gap by 0.3 eV on average, and was up to about 1 eV too narrow in ionic ones.", "Coordinates of k are in the reciprocal axes of the conventional cell.", "The remaining notes are on the crystal's structure and ground state.", "The gap in r²SCAN is typically 20 to 30% too narrow, by our tests."], "caution": "The crystal's structure or ground state is in some doubt; see the notes after the results.", "values": {"refractive_index_at_long_wavelengths": 2.13, "electronic_permittivity": 4.53, "refractive_index_at_589_nm": 2.24, "refractive_index_at_589_nm_by_polarisation": {"across c": 2.2, "along c": 2.32}, "birefringence_at_long_wavelengths": 0.094, "birefringence_at_589_nm": 0.122, "abbe_number": 13, "onset_of_direct_absorption_at_1_per_μm_eV": 3.42, "onset_above_band_gap_eV": 0.25, "onset_of_direct_absorption_at_10_per_μm_eV": 4.0, "direct_absorption_at_589_nm_per_μm": 0, "efficiency_of_an_ideal_solar_cell_0.5_μm_thick_by_direct_absorption_percent": 1.4}, "structure": {"cell": {"a": 12.909, "c": 5.929}, "sites": [["Sn", "9b", 0.092, 0.5293, 0], ["P", "3a", 0, 0, 0.91], ["S", "3a", 0, 0, 0.5659], ["S", "9b", -0.1134, 0.8299, 1.0243], ["F", "9b", 0.099, 0.3897, 0.163]], "relaxed_in": "r²SCAN", "starting_structure": "a calculated one from the Open Quantum Materials Database"}, "ground_state": {"method": "r²SCAN", "program": "dft", "energy_above_hull_meV_per_atom": 49, "magnetic_order": "none"}, "notes_on_the_results": {"notes": ["Every transition is moved up by 0.61 eV, which makes the least direct gap 3.42 eV, as in HSE06. The band gap in HSE06 is 3.17 eV, and without phonons nothing is absorbed between the two.", "The transition across r²SCAN's least direct gap, at a point near k = (0.06, 0, 0.46), is weak: its Kane energy 2|p|²/m is 0.32 eV, as a mean over polarisations (0.48 across c and 0.00 along c). The first transition at that point whose mean Kane energy is 1 eV or more lies 0.83 eV higher.", "The polarisations' onsets lie close together: their spread, from where one reaches 1 per μm to where all do, is 0.01 eV.", "Up to 10 eV, the mean ε₂, smoothed by 0.1 eV, has peaks of 7.2 at 5.8 eV and 4.4 at 8.7 eV.", "Sunlight (AM1.5G) offers 1.1 mA/cm² above the band gap of 3.17 eV, of which a film 500 nm thick on a mirror, with no reflection at its front, absorbs 0.5 by direct transitions. With only the radiative loss of a perfect absorber with that gap, a film's efficiency would be 1.4%.", "The remaining notes are on the crystal's structure and ground state.", "The crystal's relaxation moved far from the starting structure."]}, "run_times": {"this_property": ["HSE06 single point with band energies (11 atoms, 36 k-points, bands at 5 k-points): 35 s on 16 vCPUs (AMD EPYC).", "r²SCAN single point with independent-particle optics, 2 runs (11 atoms, 80 k-points): 21 s (1 k-point for the optics, 23 empty bands) and 23 min (52 empty bands, k·p interpolation between the k-points) on 4 vCPUs (AMD EPYC).", "Together these used 1.7 vCPU-hours."]}}